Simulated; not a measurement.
{"material": "amorphous SiO₂/largely crystalline HfO₂ with an oxide layer of 75% Sr and 25% Ti", "family": "dipole layers between amorphous silica and largely crystalline hafnia", "design": {"dopant": "Ti", "codopant": "Sr", "share": 75}, "added_cations_1e14_per_cm2": {"Sr": 5.44, "Ti": 1.81}, "method": "Learned potentials made this structure. NEP89 quenched the two films, and PET-MAD relaxed them, and then, with every mass set to 25 u, melted the middle of the stack at 5000 K, held it at 3200 K for 4.5 ps, cooled it to 1400 K in 9 ps and then to 100 K, and relaxed it. r²SCAN at 500 eV (PAW, Γ point, dipole correction) then relaxed it for up to 12 steps, towards 0.12 eV/Å. Atoms tagged 0 stayed where the potentials put them, and those tagged 2 moved as one body. The undoped stacks' and crystalline oxides' values were calculated beforehand in the DFT code, with the same PAW files. A threshold shift is the vacuum step of a blank, which is the same stack with a layer of HfO₂, less this stack's.", "check_against_measurements": "This method missed its check: for six elements, differences between mean shifts were 0.32 V off, where 0.25 was allowed and predicting no change gives 0.44. That supports a large change's direction, and not its size. The other quantities are unchecked. Measured with Sr alone, in other stacks: the most negative of five caps of unknown dose (Kirsch et al., Applied Physics Letters, 2008), whose shifts were 0.25 to 0.6 V in size (Sivasubramani et al., VLSI Symposium 2007). Measured with Ti alone, in other stacks: about +0.25 V for 1 nm of its oxide (Maeng et al., Applied Physics Letters 96, 082905, 2010).", "limits": "There is no silicon channel, gate metal or fixed charge, and the layer was put at the interface by hand. The potentials have no explicit long-range electrostatics. PET-MAD's energies favour large dipoles more than r²SCAN's do, so it probably exaggerates differences between layers. The slab's free faces can set its gap. The melt's height is fixed by an assumed volume for each oxide, which the added thickness mostly repeats.", "note": "This is one small glass. Its step scatters from glass to glass by 0.6 to 1.2 V, depending on the layer, so only the mean of many is a prediction. A state's shares are as the DFT code divides it among the atoms, and another division would give other shares.", "zero_of_the_shifts": "The blank only adds HfO₂ to HfO₂, which should shift nothing, yet its vacuum step lies 0.26 ± 0.05 V from that of the stack with no layer, for an unknown cause. So the zero of these shifts is unsure by about that much, and those from the blank were mostly more negative than the measured ones.", "threshold_shift_of_all_cells_V": {"mean": -0.927, "standard_error": 0.08, "cells": 128, "mean_from_the_stack_with_no_layer": -0.662}, "r2SCAN": {"vacuum_step_hafnia_less_silica_eV": 0.469, "slab_gap_eV": 2.971, "highest_filled_state_shares": {"O": 0.95, "Si": 0.0, "Hf": 0.05, "Sr": 0.0, "Ti": 0.0}, "lowest_empty_state_shares": {"O": 0.22, "Si": 0.03, "Hf": 0.01, "Sr": 0.0, "Ti": 0.75}, "threshold_shift_V": -1.931, "largest_force_left_eV_per_angstrom": 0.098, "dopants": {"Sr": {"effective_coordination_number": 5.12, "oxygen_bond_angstrom": 2.545, "share_of_its_oxygens_on_Si": 0.6, "share_of_its_oxygens_on_Hf": 0.51}, "Ti": {"effective_coordination_number": 4.63, "oxygen_bond_angstrom": 1.893, "share_of_its_oxygens_on_Si": 0.5, "share_of_its_oxygens_on_Hf": 0.5}}, "Si_O_Si_bridges": 40, "oxygens_on_one_Si": 16, "O_O_bonds": 0}, "structure_from_the_learned_potentials": {"cell_angstrom": [10.5, 10.5, 29.0], "elements": "O Si O O O O O O O O O O O Si Si Si O O Si Si O O O O Si Si O Si Si O Si O Si O O O O Si O Si Si O O O Si O O O O O Si O O O O O O O Si O Si O Si O O Si Si Si Si O O O Hf O O Hf Hf O O O O O O O O O O O O Hf O O O Hf O Hf O O O O O O Hf O Hf O O Hf Hf Hf O O Hf O O O Hf Hf O O O O Hf O Hf Hf O Hf O Hf O Hf O O Hf Hf O O O Hf O O O Hf O Sr Ti Sr O Sr O O Sr O Ti Sr O O O O Sr O", "tags": "011001110001000011001101111100011001001110000010100101100001111000110011111211222221112122211112112122211122112122221122112121221122211222111212111111111111111111", "positions_angstrom": [[9.02, 7.674, 6.085], [7.74, 8.012, 17.48], [3.511, 5.116, 10.028], [6.569, 7.898, 8.695], [5.704, 0.952, 7.737], [9.707, 0.664, 11.121], [2.878, 7.812, 17.662], [2.829, 1.78, 9.518], [7.184, 9.766, 6.147], [5.627, 4.313, 5.519], [6.888, 3.154, 7.404], [0.722, 4.321, 12.467], [9.786, 10.264, 6.045], [10.114, 6.482, 6.423], [3.222, 9.884, 6.365], [6.782, 3.162, 5.776], [0.997, 8.555, 15.06], [3.14, 8.577, 13.292], [4.653, 4.762, 6.785], [9.652, 3.538, 6.06], [5.838, 6.014, 10.436], [3.316, 7.744, 10.696], [3.261, 10.345, 7.917], [5.469, 2.545, 9.807], [8.421, 7.518, 12.313], [2.689, 6.445, 9.896], [1.568, 10.197, 10.329], [1.502, 8.373, 13.579], [9.175, 4.836, 8.682], [6.327, 1.685, 5.285], [5.993, 0.391, 6.213], [6.755, 10.152, 10.176], [0.647, 0.38, 11.647], [0.166, 2.249, 5.918], [3.303, 5.57, 6.36], [9.502, 6.333, 11.928], [5.41, 5.811, 7.751], [2.508, 6.942, 6.777], [1.259, 1.704, 12.473], [4.045, 2.059, 10.567], [7.545, 8.926, 9.465], [2.224, 7.022, 8.37], [3.272, 8.268, 6.285], [9.987, 6.098, 8.015], [8.67, 9.215, 6.576], [1.891, 0.118, 5.744], [8.305, 8.102, 10.647], [4.352, 3.371, 7.621], [6.368, 0.885, 12.596], [10.084, 5.055, 5.613], [0.534, 0.724, 6.447], [9.729, 4.299, 10.048], [1.067, 7.062, 6.066], [9.858, 2.795, 14.06], [7.251, 6.725, 13.085], [8.748, 9.251, 8.197], [8.274, 3.358, 5.204], [9.363, 3.619, 7.643], [5.638, 2.512, 8.21], [3.846, 3.122, 11.729], [5.781, 10.344, 11.509], [4.318, 6.255, 12.567], [0.523, 5.844, 12.006], [4.597, 10.316, 5.645], [0.81, 0.624, 8.077], [6.348, 6.304, 8.951], [0.854, 3.036, 13.49], [4.09, 7.82, 12.168], [2.168, 0.381, 8.967], [7.698, 5.417, 8.946], [8.141, 9.586, 17.575], [1.191, 6.253, 10.561], [6.812, 6.11, 14.957], [7.245, 5.794, 19.683], [7.355, 8.645, 20.168], [2.062, 0.778, 23.363], [1.972, 4.267, 19.596], [0.33, 8.583, 20.191], [3.811, 7.177, 23.795], [3.811, 9.984, 23.736], [7.31, 9.986, 23.744], [7.313, 1.927, 23.794], [3.812, 4.734, 23.741], [4.738, 2.925, 17.75], [8.995, 7.421, 18.44], [2.396, 1.126, 16.24], [9.051, 4.781, 21.787], [3.994, 8.402, 20.13], [9.06, 7.502, 21.98], [9.06, 0.78, 23.366], [5.56, 10.029, 21.782], [9.817, 0.926, 19.273], [5.098, 6.985, 15.188], [5.806, 7.208, 19.818], [6.137, 5.293, 16.789], [2.062, 6.028, 23.368], [7.673, 1.434, 14.944], [4.686, 5.751, 18.907], [9.05, 10.029, 21.782], [9.907, 1.957, 16.857], [7.309, 4.736, 23.749], [5.56, 4.78, 21.787], [5.562, 0.779, 23.367], [1.84, 2.998, 18.017], [6.142, 4.176, 18.437], [3.669, 3.371, 20.212], [3.811, 1.925, 23.794], [0.312, 3.365, 22.268], [6.246, 2.547, 13.857], [9.239, 9.521, 19.397], [2.059, 4.776, 21.785], [0.158, 3.548, 20.141], [3.813, 8.614, 22.265], [2.062, 2.25, 21.976], [5.562, 7.502, 21.982], [2.059, 10.025, 21.78], [4.334, 6.53, 16.979], [9.005, 2.716, 18.789], [0.309, 9.984, 23.733], [0.312, 7.177, 23.794], [8.029, 7.412, 15.978], [1.238, 6.863, 13.05], [0.312, 8.614, 22.264], [7.58, 2.973, 17.319], [7.311, 3.37, 22.271], [9.388, 5.78, 19.716], [7.313, 7.178, 23.796], [3.812, 3.365, 22.267], [0.958, 6.022, 19.271], [3.211, 3.086, 16.372], [0.313, 1.925, 23.793], [9.06, 6.031, 23.371], [5.564, 2.252, 21.982], [7.316, 3.045, 19.886], [1.126, 0.963, 17.73], [5.562, 6.03, 23.372], [9.062, 2.253, 21.98], [0.31, 4.735, 23.739], [3.002, 5.12, 16.56], [2.185, 8.844, 19.249], [2.585, 0.246, 18.99], [2.061, 7.499, 21.978], [6.16, 7.807, 17.88], [7.311, 8.619, 22.268], [4.621, 2.438, 14.873], [0.079, 8.227, 9.645], [4.861, 4.859, 11.499], [9.219, 9.792, 15.184], [0.962, 9.678, 12.714], [0.759, 6.866, 16.855], [7.438, 4.05, 14.784], [9.336, 4.644, 18.198], [8.727, 2.881, 11.507], [8.949, 8.726, 13.153], [8.59, 2.739, 15.691], [3.097, 0.741, 13.95], [6.241, 3.902, 12.362], [2.006, 3.155, 14.568], [0.504, 9.511, 17.851], [4.337, 0.531, 11.12], [4.739, 1.178, 19.698], [5.371, 8.843, 12.03]]}, "structure_after_r2SCAN": {"cell_angstrom": [10.5, 10.5, 29.0], "elements": "O Si O O O O O O O O O O O Si Si Si O O Si Si O O O O Si Si O Si Si O Si O Si O O O O Si O Si Si O O O Si O O O O O Si O O O O O O O Si O Si O Si O O Si Si Si Si O O O Hf O O Hf Hf O O O O O O O O O O O O Hf O O O Hf O Hf O O O O O O Hf O Hf O O Hf Hf Hf O O Hf O O O Hf Hf O O O O Hf O Hf Hf O Hf O Hf O Hf O O Hf Hf O O O Hf O O O Hf O Sr Ti Sr O Sr O O Sr O Ti Sr O O O O Sr O", "tags": "011001110001000011001101111100011001001110000010100101100001111000110011111211222221112122211112112122211122112122221122112121221122211222111212111111111111111111", "positions_angstrom": [[9.02, 7.674, 6.085], [8.129, 7.842, 17.207], [3.633, 5.035, 9.888], [6.569, 7.898, 8.695], [5.704, 0.952, 7.737], [9.845, 0.683, 11.114], [3.212, 7.685, 17.318], [2.828, 1.763, 9.538], [7.184, 9.766, 6.147], [5.627, 4.313, 5.519], [6.888, 3.154, 7.404], [0.804, 4.163, 12.362], [9.786, 10.264, 6.045], [10.114, 6.482, 6.423], [3.222, 9.884, 6.365], [6.782, 3.162, 5.776], [1.173, 8.573, 14.898], [3.23, 8.516, 13.103], [4.653, 4.762, 6.785], [9.652, 3.538, 6.06], [5.864, 6.013, 10.434], [3.49, 7.682, 10.564], [3.261, 10.345, 7.917], [5.477, 2.534, 9.8], [8.482, 7.468, 12.212], [2.823, 6.375, 9.825], [1.642, 10.098, 10.271], [1.627, 8.227, 13.438], [9.175, 4.836, 8.682], [6.327, 1.685, 5.285], [5.993, 0.391, 6.213], [6.837, 10.153, 10.109], [0.752, 0.222, 11.6], [0.166, 2.249, 5.918], [3.303, 5.57, 6.36], [9.789, 6.501, 11.836], [5.41, 5.811, 7.751], [2.508, 6.942, 6.777], [1.524, 1.428, 12.463], [4.067, 2.023, 10.56], [7.592, 8.9, 9.424], [2.224, 7.022, 8.37], [3.272, 8.268, 6.285], [9.987, 6.098, 8.015], [8.67, 9.215, 6.576], [1.891, 0.118, 5.744], [8.336, 8.033, 10.573], [4.352, 3.371, 7.621], [6.466, 0.789, 12.541], [10.084, 5.055, 5.613], [0.534, 0.724, 6.447], [9.767, 4.356, 10.051], [1.067, 7.062, 6.066], [10.128, 2.548, 13.914], [7.439, 6.439, 12.853], [8.748, 9.251, 8.197], [8.274, 3.358, 5.204], [9.363, 3.619, 7.643], [5.638, 2.512, 8.21], [3.84, 3.108, 11.691], [5.874, 10.289, 11.436], [4.371, 6.175, 12.502], [0.698, 5.734, 11.996], [4.597, 10.316, 5.645], [0.81, 0.624, 8.077], [6.348, 6.304, 8.951], [1.112, 2.859, 13.375], [4.228, 7.73, 12.042], [2.168, 0.381, 8.967], [7.698, 5.417, 8.946], [8.496, 9.424, 17.271], [1.393, 6.157, 10.583], [7.11, 5.946, 14.796], [7.668, 5.655, 19.355], [7.774, 8.516, 19.838], [2.505, 0.671, 23.032], [2.436, 4.216, 19.281], [0.717, 8.444, 19.888], [4.254, 7.07, 23.464], [4.254, 9.877, 23.405], [7.752, 9.879, 23.412], [7.756, 1.82, 23.463], [4.254, 4.628, 23.41], [5.093, 2.71, 17.482], [9.405, 7.288, 18.145], [2.681, 0.991, 15.994], [9.494, 4.674, 21.456], [4.412, 8.272, 19.796], [9.503, 7.395, 21.649], [9.503, 0.673, 23.035], [6.003, 9.922, 21.451], [10.232, 0.82, 19.002], [5.408, 6.863, 14.972], [6.236, 7.06, 19.539], [6.386, 5.07, 16.537], [2.504, 5.922, 23.037], [7.882, 1.321, 14.826], [5.035, 5.632, 18.68], [9.493, 9.923, 21.45], [10.216, 1.831, 16.627], [7.752, 4.63, 23.418], [6.003, 4.674, 21.455], [6.005, 0.672, 23.036], [2.198, 2.786, 17.844], [6.423, 4.001, 18.256], [4.152, 3.294, 19.867], [4.254, 1.818, 23.462], [0.755, 3.258, 21.937], [6.484, 2.443, 13.764], [9.645, 9.395, 19.092], [2.502, 4.67, 21.454], [0.579, 3.515, 19.824], [4.256, 8.508, 21.934], [2.505, 2.143, 21.645], [6.004, 7.395, 21.651], [2.502, 9.918, 21.449], [4.655, 6.38, 16.752], [9.441, 2.637, 18.546], [0.752, 9.877, 23.402], [0.755, 7.07, 23.462], [8.407, 7.184, 15.73], [1.436, 6.626, 13.149], [0.755, 8.507, 21.932], [7.935, 2.922, 17.12], [7.754, 3.263, 21.939], [9.821, 5.658, 19.423], [7.756, 7.071, 23.465], [4.255, 3.259, 21.936], [1.408, 5.973, 18.972], [3.496, 2.933, 16.208], [0.756, 1.818, 23.461], [9.503, 5.924, 23.04], [6.006, 2.145, 21.65], [7.738, 2.938, 19.632], [1.468, 0.773, 17.53], [6.005, 5.923, 23.04], [9.504, 2.147, 21.648], [0.753, 4.628, 23.408], [3.284, 4.956, 16.476], [2.572, 8.613, 18.965], [2.957, 0.02, 18.678], [2.504, 7.392, 21.647], [6.546, 7.624, 17.586], [7.754, 8.512, 21.936], [4.858, 2.31, 14.708], [0.137, 8.078, 9.776], [4.937, 4.768, 11.454], [9.457, 9.807, 14.989], [0.874, 9.293, 12.416], [1.044, 6.716, 16.566], [7.783, 3.919, 14.51], [9.805, 4.547, 17.871], [8.912, 2.887, 11.566], [8.751, 8.734, 13.078], [8.876, 2.608, 15.534], [3.459, 0.527, 13.848], [6.319, 3.79, 12.242], [2.27, 3.106, 14.406], [0.812, 9.358, 17.589], [4.418, 0.494, 11.086], [5.045, 0.967, 19.431], [5.492, 8.774, 11.939]]}, "run_times": ["melt and quench of 2 cells with the learned potential PET-MAD, 64 runs (162 atoms): 2,042 to 5,028 s each on 4 vCPUs (AMD EPYC, Intel Xeon).", "r²SCAN relaxation, 128 runs (162 atoms): 118 to 1,230 s each on 16 vCPUs (AMD EPYC, Intel Xeon).", "HSE06 single point, 4 runs (162 atoms): 370 to 527 s each on 16 vCPUs (AMD EPYC)."]}